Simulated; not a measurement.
{"formula": "Zr2FePtSb2", "space_group": "I-42d", "property": "spin–orbit splittings at the band edges", "method": {"name": "r²SCAN with spin–orbit coupling", "program": "dft", "known_error": "In our tests on 11 semiconductors with no atom heavier than tellurium, r²SCAN's split-off energies were typically 5% under the measured ones (in Carrier and Wei, arXiv:cond-mat/0403409), while its gaps are usually too narrow, and its spin splittings have had only one test against measurement (Sakano et al., arXiv:1205.3005)."}, "notes": ["The bands, and so the gap, were made self-consistent with spin–orbit coupling, with no atom moved.", "Coordinates of k are in the reciprocal axes of the conventional cell.", "The remaining notes are on the crystal's structure and ground state.", "The gap in r²SCAN is typically 20 to 30% too narrow, by our tests."], "values": {"r²SCAN_gap_without_the_coupling_eV": 1.2, "r²SCAN_gap_with_the_coupling_eV": 1.18, "valence_top_at": "near k = (0.5, 0.5, 0.08)", "conduction_bottom_at": "near k = (0.03, 0, 0.92)", "valence_spin_splitting_meV": 7, "valence_spin_splitting_coefficient_α_eV_Å": 0.16, "conduction_spin_splitting_meV": 3}, "structure": {"cell": {"a": 6.256, "c": 12.384}, "sites": [["Zr", "8d", 0.2398, 0.25, 0.125], ["Fe", "4a", 0, 0, 0], ["Pt", "4b", 0, 0, 0.5], ["Sb", "8d", 0.7682, 0.25, 0.125]], "relaxed_in": "r²SCAN", "starting_structure": "a calculated one from the Open Quantum Materials Database"}, "ground_state": {"method": "r²SCAN", "program": "dft", "energy_above_hull_meV_per_atom": 0, "magnetic_order": "none"}, "notes_on_the_results": {"notes": ["Without the coupling, neither edge is a threefold level that lies clear of the other bands, so no split-off energy is given.", "Spins at the valence edge: the band's two branches lie 7.1 meV apart. The edge lies 0.042 Å⁻¹ from the zone-boundary point k = (0.5, 0.5, 0), where time reversal makes them meet, and under 1 meV higher than the band there. Near that point they part by 2αk, with a linear coefficient α of 0.16 eV Å along [1 1 0], 0.09 along [0 0 1], and next to nothing at right angles to both. The edge's offset is partly in a direction with less splitting, and parts the levels only as 0.023 Å⁻¹ would at the largest α. The spins keep mostly to one axis, along [1 −1 0]. Their component along it makes up 100% of their squared length, with each direction of k weighted by its splitting squared. The points that are equivalent to it, or nearly, have other axes, and over them all the share is 50%. Rashba's pattern makes up 50% of the spins' squared length, with the same weights.", "Spins at the conduction edge: the band's two branches lie 2.6 meV apart. The edge lies 0.051 Å⁻¹ from the zone-boundary point k = (0, 0, 1), where time reversal makes them meet, and 7.0 meV lower than the band there. That is more than the splitting, so the edge has been moved by something else, and no linear coefficient describes it."]}, "run_times": {"this_property": ["r²SCAN+SOC single point with band energies (12 atoms, 36 k-points, with a search for the band edges over many further k-points): 54 s on 16 vCPUs (AMD EPYC)."]}}